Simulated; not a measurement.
{"formula": "PbIn2GaBr5", "space_group": "Cmc2_1", "property": "electric field gradients and quadrupole couplings", "method": {"name": "r²SCAN+rVV10", "program": "dft", "known_error": "In our tests on 74 crystals, 83 quadrupole couplings of various elements lay typically 10% from the measured ones, and within 25% four times in five, though small ones can be far off."}, "notes": ["The gradients are for atoms at rest. Vzz is the tensor's principal value of largest size. A coupling is the size of eQVzz/h, for the isotope's tabulated quadrupole moment Q (Stone, IAEA, INDC(NDS)-0833, 2021). A site's number counts its element's sites in the structure's order.", "Spin–orbit coupling is left out, which can move the gradients at and beside Pb and In. In our tests it moved some heavy elements' by next to nothing, and Bi's in Bi₂Se₃ by over half.", "We haven't compared a gradient at Pb with measurement, so the known error doesn't cover it.", "The remaining notes are on the crystal's structure and ground state.", "Without spin–orbit coupling, the gap in r²SCAN+rVV10 of a compound of Pb, Bi or Po can be far wider than the real one, as it is in PbTe and Bi₂Te₃.", "With spin–orbit coupling a gap in r²SCAN+rVV10 is usually too narrow, so it needn't be nearer the real one than the gap without."], "caution": "Some of these results are doubtful; see the notes after them.", "values": {"sites": {"Pb": {"Vzz_1e21_V_per_m2": 3.39, "asymmetry": 0.13}, "In1": {"Vzz_1e21_V_per_m2": -3.43, "asymmetry": 0.98, "isotope": "115In", "quadrupole_coupling_size_MHz": 64.0, "highest_NQR_line_MHz": 9.79}, "In2": {"Vzz_1e21_V_per_m2": -8.01, "asymmetry": 0.92, "isotope": "115In", "quadrupole_coupling_size_MHz": 150, "highest_NQR_line_MHz": 23.1}, "Ga": {"Vzz_1e21_V_per_m2": -2.06, "asymmetry": 0.49, "isotope": "69Ga", "quadrupole_coupling_size_MHz": 8.51, "highest_NQR_line_MHz": 4.42}, "Br1": {"Vzz_1e21_V_per_m2": -4.92, "asymmetry": 0.56, "Vzz_axis": "along a", "isotope": "79Br", "quadrupole_coupling_size_MHz": 36.8, "highest_NQR_line_MHz": 19.3}, "Br2": {"Vzz_1e21_V_per_m2": -12.3, "asymmetry": 0.06, "Vzz_axis": "along b", "isotope": "79Br", "quadrupole_coupling_size_MHz": 91.7, "highest_NQR_line_MHz": 45.9}, "Br3": {"Vzz_1e21_V_per_m2": 7.7, "asymmetry": 0.88, "Vzz_axis": "at 57° to its shortest bond (to Ga)", "isotope": "79Br", "quadrupole_coupling_size_MHz": 57.5, "highest_NQR_line_MHz": 32.2}, "Br4": {"Vzz_1e21_V_per_m2": -4.23, "asymmetry": 0.76, "Vzz_axis": "at 61° to its shortest bond (to In)", "isotope": "79Br", "quadrupole_coupling_size_MHz": 31.6, "highest_NQR_line_MHz": 17.2}, "Br5": {"Vzz_1e21_V_per_m2": -16.0, "asymmetry": 0.25, "Vzz_axis": "at 88° to its shortest bond (to In)", "isotope": "79Br", "quadrupole_coupling_size_MHz": 119, "highest_NQR_line_MHz": 60.2}}}, "structure": {"cell": {"a": 4.271, "b": 21.01, "c": 13.018}, "sites": [["Pb", "4a", 0, 0.2571, 0], ["In", "4a", 0, 0.0933, 0.2761], ["In", "4a", 0, 0.129, 0.6771], ["Ga", "4a", 0, 0.4384, 0.519], ["Br", "4a", 0, 0.1247, 0.9104], ["Br", "4a", 0, 0.2383, 0.3437], ["Br", "4a", 0, 0.3173, 0.6292], ["Br", "4a", 0, 0.4031, -0.0544], ["Br", "4a", 0, 0.4616, 0.2242]], "relaxed_in": "r²SCAN+rVV10", "starting_structure": "a calculated one from the Alexandria database"}, "ground_state": {"method": "r²SCAN+rVV10", "program": "dft", "energy_above_hull_meV_per_atom": 106, "magnetic_order": "none"}, "notes_on_the_results": {"notes": ["By Löwdin's projections, Br2's p orbital along the axis of Vzz holds 1.85 electrons, and the two across it 1.74 each on average; Br3's p orbital along the axis of Vzz holds 1.73 electrons, and the two across it 1.81 each on average; Br5's p orbital along the axis of Vzz holds 1.88 electrons, and the two across it 1.72 each on average. These counts move charge from anions to cations, so they compare only between sites with like neighbours, and to about 0.03 electron. In our tests an imbalance of under 0.2 electron followed the gradient poorly.", "Where the asymmetry is near 1, Vzz's sign and axis say little.", "The remaining notes are on the crystal's structure and ground state.", "The crystal's relaxation moved far from the starting structure."]}, "run_times": {"this_property": ["r²SCAN+rVV10 single point with electric field gradients (18 atoms, 81 k-points): 20 s on 16 vCPUs (Intel Xeon).", "r²SCAN+rVV10 single point (18 atoms, 81 k-points): 40 s on 16 vCPUs (Intel Xeon).", "Together these used 16 vCPU-minutes."]}}